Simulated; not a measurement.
{"material": "amorphous SiO₂/largely crystalline HfO₂ with an oxide layer of 50% Ca and 50% Ce, at 10.9×10¹⁴ cations/cm²", "family": "thinner and thicker dipole layers between amorphous silica and largely crystalline hafnia", "design": {"dopant": "Ca", "codopant": "Ce", "share": 50, "cations": 12}, "added_cations_1e14_per_cm2": {"Ca": 5.44, "Ce": 5.44}, "method": "Learned potentials made this structure. NEP89 quenched the two films, and PET-MAD relaxed them, and then, with every mass set to 25 u, melted the middle of the stack at 5000 K, held it at 3200 K for 4.5 ps, cooled it to 1400 K in 9 ps and then to 100 K, and relaxed it. r²SCAN at 500 eV (PAW, Γ point, dipole correction) then relaxed it for up to 12 steps, towards 0.12 eV/Å. Atoms tagged 0 stayed where the potentials put them, and those tagged 2 moved as one body. The undoped stacks' and crystalline oxides' values were calculated beforehand in the DFT code, with the same PAW files. A threshold shift is the vacuum step of a blank, which is the same stack with a layer of HfO₂, less this stack's. The blank's layer has as many cations as this one. What HSE06 adds to the blank is taken from a blank with eight. No cell was tested for whether bonds still join the silica to the hafnia.", "check_against_measurements": "At this dose the method failed its check. With La, Al and Y, mean shifts from the blank were 0.37 V off, where predicting no shift gives 0.29, though the three came out in the measured order. From the stack with no layer, which wasn't the check's zero, they were 0.20 V off. The measured values were interpolated or scaled from other doses, and the other elements and quantities are unchecked at this one. No measured shift was compared for Ca. No measured shift was compared for Ce.", "limits": "There is no silicon channel, gate metal or fixed charge, and the layer was put at the interface by hand. The potentials have no explicit long-range electrostatics. PET-MAD's energies favour large dipoles more than r²SCAN's do, so it probably exaggerates differences between layers. The slab's free faces can set its gap. The melt's height is fixed by an assumed volume for each oxide, which the added thickness mostly repeats.", "note": "This is one small glass. Its step scatters from glass to glass by 0.6 to 1.2 V, depending on the layer, so only the mean of many is a prediction. A state's shares are as the DFT code divides it among the atoms, and another division would give other shares.", "zero_of_the_shifts": "The blank only adds HfO₂ to HfO₂, which should shift nothing, yet its vacuum step lies 0.41 ± 0.05 V from that of the stack with no layer, for an unknown cause. So the zero of these shifts is unsure by about that much, and those from the blank were mostly more negative than the measured ones.", "threshold_shift_of_all_cells_V": {"mean": -0.842, "standard_error": 0.06, "cells": 122, "mean_from_the_stack_with_no_layer": -0.416}, "r2SCAN": {"vacuum_step_hafnia_less_silica_eV": -2.087, "slab_gap_eV": 1.41, "highest_filled_state_shares": {"Si": 0.05, "O": 0.94, "Hf": 0.0, "Ca": 0.0, "Ce": 0.01}, "lowest_empty_state_shares": {"Si": 0.0, "O": 0.04, "Hf": 0.0, "Ca": 0.0, "Ce": 0.95}, "threshold_shift_V": 0.234, "largest_force_left_eV_per_angstrom": 0.09, "dopants": {"Ca": {"effective_coordination_number": 5.59, "oxygen_bond_angstrom": 2.332, "share_of_its_oxygens_on_Si": 0.41, "share_of_its_oxygens_on_Hf": 0.74}, "Ce": {"effective_coordination_number": 4.56, "oxygen_bond_angstrom": 2.197, "share_of_its_oxygens_on_Si": 0.44, "share_of_its_oxygens_on_Hf": 0.52}}, "Si_O_Si_bridges": 39, "oxygens_on_one_Si": 19, "O_O_bonds": 0}, "structure_from_the_learned_potentials": {"cell_angstrom": [10.5, 10.5, 30.0], "elements": "Si O O O O O O Si O Si O O Si O Si Si O O O O O O O Si O Si Si Si O Si O O Si O Si O O O Si Si O O O O O O Si Si O O O O O O Si Si O O O O O Si Si O O O O Si O Si O Si Hf O O Hf O O Hf Hf Hf O O Hf O O Hf O O O O O O Hf Hf O O Hf O O O O O O O O Hf O O Hf O O Hf Hf O O Hf O O O O O O Hf O Hf O O O Hf O O O Hf Hf Hf Hf O O O O O Hf Hf O O Ca Ca O Ca Ce O O O O Ce Ca Ca O O O O O O Ce Ca O Ce O O O Ce Ce O", "tags": "111010101010111010011001010101100011111010010110000111001101001101000001211112221112221121212212111211121112221221221211222121111212212121212222111111111111111111111111111111", "positions_angstrom": [[8.886, 1.912, 12.73], [3.205, 1.774, 9.722], [1.764, 5.28, 16.548], [4.388, 4.452, 6.087], [7.337, 9.468, 9.942], [7.135, 4.186, 6.02], [6.049, 8.088, 13.207], [8.097, 5.47, 6.395], [5.613, 3.748, 14.804], [2.338, 1.19, 5.831], [6.341, 1.404, 9.818], [5.652, 2.505, 7.464], [5.719, 6.278, 9.12], [7.173, 6.285, 9.978], [1.962, 8.252, 11.085], [0.326, 8.301, 8.456], [10.055, 9.506, 9.595], [5.387, 7.601, 8.065], [7.51, 8.94, 6.998], [3.144, 9.31, 11.236], [1.717, 0.29, 16.428], [2.685, 3.723, 7.799], [7.8, 0.941, 7.589], [0.088, 3.56, 10.567], [9.202, 10.196, 5.443], [6.868, 0.258, 10.842], [0.176, 9.542, 5.774], [0.125, 5.489, 16.871], [9.549, 5.746, 5.694], [1.395, 5.615, 12.415], [9.234, 7.392, 9.244], [5.148, 8.707, 5.803], [6.307, 1.23, 8.236], [0.181, 9.492, 7.388], [1.048, 9.619, 17.354], [10.42, 6.308, 12.692], [8.713, 8.175, 11.651], [2.35, 6.77, 11.737], [8.64, 5.85, 9.426], [5.132, 10.328, 6.059], [2.777, 2.574, 15.371], [1.743, 5.409, 5.859], [5.978, 4.854, 8.301], [9.543, 4.806, 10.227], [0.517, 6.892, 7.666], [0.734, 8.704, 12.1], [9.957, 7.888, 12.68], [0.481, 6.482, 6.092], [0.49, 7.967, 5.306], [2.345, 2.781, 5.374], [3.814, 0.568, 5.514], [4.734, 6.288, 10.374], [1.564, 8.065, 9.524], [9.725, 2.482, 11.41], [2.765, 4.144, 6.229], [6.256, 7.944, 6.734], [4.529, 6.074, 14.93], [7.523, 4.19, 16.785], [8.501, 5.274, 7.971], [4.242, 5.448, 19.745], [6.557, 0.323, 5.396], [7.849, 10.387, 6.327], [5.753, 2.529, 13.742], [2.645, 0.623, 13.572], [1.267, 0.123, 5.202], [0.84, 2.836, 9.328], [5.297, 0.058, 7.685], [2.272, 2.344, 8.544], [1.971, 1.234, 7.415], [5.749, 4.013, 6.91], [7.004, 6.656, 6.115], [8.782, 8.758, 10.143], [10.068, 2.252, 24.363], [7.304, 7.358, 17.113], [9.855, 6.621, 17.822], [0.572, 5.962, 20.654], [7.26, 5.548, 13.105], [3.67, 4.001, 24.79], [2.228, 7.5, 23.268], [4.819, 5.749, 24.356], [3.231, 4.438, 15.28], [9.309, 0.728, 13.805], [4.369, 2.614, 19.583], [10.066, 5.752, 24.372], [6.068, 5.75, 22.771], [6.11, 0.499, 24.737], [0.673, 2.08, 20.649], [4.702, 2.638, 12.541], [8.919, 7.503, 24.798], [2.138, 0.468, 21.107], [8.922, 0.508, 24.798], [10.015, 9.889, 17.781], [8.92, 4.0, 24.793], [4.817, 9.247, 24.362], [8.371, 7.246, 19.126], [0.818, 9.245, 22.786], [10.098, 0.327, 20.749], [8.497, 3.979, 18.698], [5.515, 1.197, 14.694], [0.861, 4.003, 24.736], [4.38, 0.819, 17.417], [2.019, 7.582, 21.128], [6.894, 3.986, 21.133], [3.346, 9.248, 22.974], [9.294, 5.356, 20.035], [1.868, 2.006, 19.009], [3.445, 7.405, 19.402], [8.598, 2.253, 22.974], [0.862, 0.502, 24.736], [7.484, 7.502, 23.265], [1.556, 4.042, 20.96], [3.67, 7.5, 24.789], [10.069, 9.251, 24.373], [5.963, 5.807, 20.725], [8.597, 9.254, 22.987], [3.342, 5.75, 22.973], [3.571, 0.558, 15.422], [0.825, 2.251, 22.781], [7.009, 5.645, 18.987], [7.278, 0.509, 21.122], [0.816, 5.754, 22.784], [3.349, 2.249, 22.98], [6.111, 4.006, 24.737], [6.098, 2.147, 20.617], [3.671, 0.498, 24.792], [0.804, 9.32, 20.663], [4.443, 9.256, 19.184], [4.813, 7.544, 20.906], [7.107, 2.322, 18.83], [7.484, 0.503, 23.27], [2.143, 5.205, 13.777], [8.596, 5.753, 22.983], [6.11, 7.496, 24.732], [5.96, 9.272, 20.646], [7.481, 4.003, 23.264], [3.495, 0.663, 19.274], [4.817, 2.25, 24.369], [7.284, 9.074, 19.112], [6.071, 2.256, 22.786], [7.326, 7.381, 21.071], [0.86, 7.502, 24.746], [6.071, 9.246, 22.779], [2.232, 4.0, 23.264], [2.234, 0.499, 23.265], [1.212, 4.292, 11.504], [10.194, 4.072, 17.559], [5.68, 9.183, 17.196], [8.605, 0.515, 19.133], [10.01, 7.825, 20.306], [9.292, 8.202, 16.187], [2.808, 4.044, 18.766], [4.207, 9.244, 15.487], [7.454, 9.781, 15.768], [4.838, 0.515, 20.797], [4.275, 7.18, 17.567], [8.361, 4.547, 14.495], [0.741, 1.578, 14.672], [2.881, 7.549, 15.498], [9.698, 3.124, 13.786], [8.133, 0.67, 11.738], [1.805, 6.06, 19.099], [7.352, 2.541, 13.247], [9.552, 2.623, 19.719], [5.703, 10.473, 11.903], [5.404, 6.412, 12.512], [5.847, 2.491, 16.874], [9.87, 5.79, 15.46], [5.881, 5.862, 16.775], [9.289, 8.389, 14.034], [1.105, 8.266, 16.505], [4.301, 4.238, 17.124], [7.399, 9.852, 13.826], [3.635, 0.866, 11.671], [1.907, 9.445, 18.834]]}, "structure_after_r2SCAN": {"cell_angstrom": [10.5, 10.5, 30.0], "elements": "Si O O O O O O Si O Si O O Si O Si Si O O O O O O O Si O Si Si Si O Si O O Si O Si O O O Si Si O O O O O O Si Si O O O O O O Si Si O O O O O Si Si O O O O Si O Si O Si Hf O O Hf O O Hf Hf Hf O O Hf O O Hf O O O O O O Hf Hf O O Hf O O O O O O O O Hf O O Hf O O Hf Hf O O Hf O O O O O O Hf O Hf O O O Hf O O O Hf Hf Hf Hf O O O O O Hf Hf O O Ca Ca O Ca Ce O O O O Ce Ca Ca O O O O O O Ce Ca O Ce O O O Ce Ce O", "tags": "111010101010111010011001010101100011111010010110000111001101001101000001211112221112221121212212111211121112221221221211222121111212212121212222111111111111111111111111111111", "positions_angstrom": [[9.082, 2.048, 12.729], [3.226, 1.803, 9.708], [2.242, 5.52, 16.472], [4.388, 4.452, 6.087], [7.454, 9.525, 10.006], [7.135, 4.186, 6.02], [6.372, 8.219, 13.289], [8.097, 5.47, 6.395], [5.585, 3.902, 14.556], [2.338, 1.19, 5.831], [6.347, 1.386, 9.826], [5.652, 2.505, 7.464], [5.75, 6.286, 9.118], [7.229, 6.322, 9.957], [2.061, 8.282, 11.026], [0.326, 8.301, 8.456], [10.16, 9.544, 9.644], [5.387, 7.601, 8.065], [7.51, 8.94, 6.998], [3.24, 9.346, 11.163], [2.09, 0.432, 16.39], [2.685, 3.723, 7.799], [7.8, 0.941, 7.589], [0.161, 3.662, 10.492], [9.202, 10.196, 5.443], [6.961, 0.314, 10.879], [0.176, 9.542, 5.774], [0.613, 5.744, 16.776], [9.549, 5.746, 5.694], [1.591, 5.628, 12.342], [9.225, 7.492, 9.11], [5.148, 8.707, 5.803], [6.307, 1.23, 8.236], [0.181, 9.492, 7.388], [1.451, 9.756, 17.308], [10.6, 6.302, 12.711], [8.874, 8.041, 11.569], [2.474, 6.814, 11.674], [8.695, 5.929, 9.377], [5.132, 10.328, 6.059], [3.032, 2.727, 15.426], [1.743, 5.409, 5.859], [5.978, 4.854, 8.301], [9.666, 4.956, 10.189], [0.517, 6.892, 7.666], [0.863, 8.725, 12.083], [10.096, 7.892, 12.64], [0.481, 6.482, 6.092], [0.49, 7.967, 5.306], [2.345, 2.781, 5.374], [3.814, 0.568, 5.514], [4.845, 6.329, 10.438], [1.596, 8.05, 9.495], [9.76, 2.628, 11.344], [2.765, 4.144, 6.229], [6.256, 7.944, 6.734], [4.809, 6.295, 14.752], [7.905, 4.396, 16.55], [8.501, 5.274, 7.971], [4.696, 5.624, 19.656], [6.557, 0.323, 5.396], [7.849, 10.387, 6.327], [6.017, 2.688, 13.577], [2.928, 0.778, 13.571], [1.267, 0.123, 5.202], [0.839, 2.85, 9.278], [5.297, 0.058, 7.685], [2.272, 2.344, 8.544], [1.971, 1.234, 7.415], [5.749, 4.013, 6.91], [7.004, 6.656, 6.115], [8.879, 8.791, 10.14], [10.523, 2.446, 24.239], [7.711, 7.55, 16.945], [10.293, 6.825, 17.747], [1.024, 6.137, 20.538], [7.509, 5.746, 13.347], [4.125, 4.194, 24.666], [2.683, 7.693, 23.144], [5.274, 5.943, 24.232], [3.61, 4.54, 15.119], [9.536, 0.847, 13.757], [4.809, 2.815, 19.5], [10.521, 5.945, 24.248], [6.523, 5.944, 22.647], [6.565, 0.693, 24.613], [1.115, 2.286, 20.509], [5.083, 2.63, 12.288], [9.374, 7.696, 24.674], [2.582, 0.657, 20.984], [9.377, 0.702, 24.674], [10.426, 10.002, 17.772], [9.374, 4.194, 24.669], [5.272, 9.44, 24.238], [8.83, 7.452, 19.039], [1.273, 9.438, 22.662], [10.54, 0.534, 20.622], [8.945, 4.191, 18.528], [5.852, 1.382, 14.586], [1.316, 4.196, 24.612], [4.789, 1.043, 17.337], [2.477, 7.777, 21.012], [7.365, 4.177, 21.014], [3.801, 9.442, 22.85], [9.754, 5.523, 19.906], [2.318, 2.213, 18.895], [3.9, 7.581, 19.333], [9.052, 2.446, 22.85], [1.317, 0.695, 24.612], [7.938, 7.695, 23.14], [1.998, 4.229, 20.835], [4.125, 7.693, 24.665], [10.524, 9.444, 24.249], [6.436, 5.984, 20.591], [9.052, 9.447, 22.863], [3.797, 5.944, 22.849], [3.916, 0.755, 15.383], [1.28, 2.444, 22.657], [7.47, 5.844, 18.836], [7.732, 0.717, 20.991], [1.271, 5.948, 22.66], [3.804, 2.442, 22.856], [6.566, 4.2, 24.612], [6.554, 2.353, 20.49], [4.126, 0.691, 24.668], [1.222, 9.512, 20.548], [4.862, 9.448, 19.113], [5.292, 7.721, 20.804], [7.54, 2.552, 18.685], [7.939, 0.696, 23.146], [2.418, 5.122, 13.622], [9.05, 5.946, 22.859], [6.565, 7.69, 24.608], [6.402, 9.47, 20.539], [7.936, 4.196, 23.14], [3.934, 0.863, 19.199], [5.272, 2.443, 24.245], [7.716, 9.256, 19.01], [6.526, 2.45, 22.662], [7.792, 7.557, 20.956], [1.315, 7.696, 24.622], [6.526, 9.439, 22.655], [2.687, 4.193, 23.14], [2.688, 0.692, 23.141], [1.339, 4.35, 11.387], [10.6, 4.298, 17.343], [6.096, 9.378, 17.149], [9.026, 0.723, 19.002], [10.455, 7.993, 20.238], [9.678, 8.429, 16.097], [3.296, 4.239, 18.607], [4.637, 9.463, 15.426], [7.82, 10.134, 15.835], [5.298, 0.719, 20.698], [4.722, 7.353, 17.483], [8.985, 4.81, 14.373], [1.038, 1.654, 14.631], [3.323, 7.743, 15.554], [10.096, 3.207, 13.708], [8.166, 0.832, 11.805], [2.256, 6.236, 18.991], [7.658, 2.832, 13.292], [10.021, 2.831, 19.526], [5.821, 10.418, 11.926], [5.689, 6.554, 12.524], [6.304, 2.646, 16.704], [10.396, 6.114, 15.369], [6.312, 6.064, 16.558], [9.405, 8.453, 13.956], [1.476, 8.428, 16.419], [4.768, 4.423, 16.994], [7.552, 10.014, 13.884], [3.826, 0.891, 11.594], [2.344, 9.59, 18.741]]}, "run_times": ["melt and quench of 2 cells with the learned potential PET-MAD, 64 runs (174 atoms): 2,897 to 6,172 s each on 4 vCPUs (AMD EPYC, Intel Xeon).", "r²SCAN relaxation, 128 runs (174 atoms): 492 to 6,508 s each on 16 vCPUs (AMD EPYC, Intel Xeon).", "HSE06 single point, 3 runs (174 atoms): 1,021 to 1,399 s each on 16 vCPUs (Intel Xeon)."]}